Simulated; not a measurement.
{"formula": "Rb2La2PuO6", "space_group": "C2/m", "property": "band gap", "method": {"name": "HSE06, without phonons or spin–orbit coupling", "program": "dft", "known_error": "We have no test on such magnets, and in our tests on four magnetic dioxides of actinides HSE06 missed the measured gap by 0.3 eV on average."}, "notes": ["Spin–orbit coupling, which is left out, splits a partly filled f shell, and may change this gap markedly.", "Coordinates of k are in the reciprocal axes of the conventional cell.", "The remaining notes are on the crystal's structure and ground state.", "A partly filled 5f shell has several states in r²SCAN, and a calculation can end in one that is up to 0.1 eV per atom above the lowest, with another gap and another ranking of the magnetic orders.", "r²SCAN puts the filled 5f levels of plutonium too high and the empty ones too low, so the real gap may be much wider than r²SCAN's, as it was by 1.5 to 2 eV in our tests of three dioxides.", "r²SCAN can choose the wrong magnetic order, or give one to a crystal that really has none."], "caution": "The crystal's structure or ground state is in some doubt; see the notes after the results.", "values": {"band_gap_eV": 3.25, "gap_type": "direct", "valence_top_at": "zone-boundary point k = (0, 1, 0)", "conduction_bottom_at": "zone-boundary point k = (0, 1, 0)", "least_direct_gap_eV": 3.25, "band_gap_with_spin_orbit_eV": null}, "structure": {"cell": {"a": 6.363, "b": 10.934, "c": 6.907, "beta": 107.05}, "sites": [["Rb", "4g", 0, 0.1664, 0], ["La", "4h", 0, 0.3339, 0.5], ["Pu", "2c", 0, 0, 0.5], ["O", "4i", 0.2444, 0, 0.3317], ["O", "8j", 0.2061, 0.1619, 0.6666]], "relaxed_in": "r²SCAN", "starting_structure": "a calculated one from the Alexandria database"}, "ground_state": {"method": "r²SCAN", "program": "dft", "energy_above_hull_meV_per_atom": 47, "band_gap_eV": 1.35, "band_gap_with_spin_orbit_eV": 1.11, "magnetic_order": "ferromagnetic", "kind_of_order_is_decided_in_this_method": false}, "notes_on_the_results": {"notes": ["Both edges belong to the majority spin.", "The valence bands are as high at the zone-boundary point k = (0, 1, 0.5), to within 0.01 eV.", "HSE06 with spin–orbit coupling isn't set up here for magnets. The change that the coupling makes in r²SCAN would leave a gap of 3.01 eV, but what it does to this partly filled shell there needn't hold in HSE06.", "The remaining notes are on the crystal's structure and ground state.", "The ground state's moments on plutonium are the spins alone, without the orbital moments that spin–orbit coupling brings. The real moments on plutonium, and their order, may be quite different, or they may vanish.", "The magnetic order is undecided, since the lowest states are too close to rank with confidence."]}, "run_times": {"this_property": ["HSE06 single point with band energies, 2 runs (11 atoms, 30 k-points, bands at 5 k-points, spin-polarised): 4.9 to 6.0 min each on 16 vCPUs (Intel Xeon).", "PBEsol+U single point, 2 runs (11 atoms, 18 k-points, spin-polarised): 12 to 16 s each on 4 vCPUs (Intel Xeon).", "PBEsol+U search for the lowest filling of the orbitals (11 atoms, 18 k-points, spin-polarised, light settings): 36 s on 4 vCPUs (Intel Xeon).", "Together these used 3.0 vCPU-hours."]}}